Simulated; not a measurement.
{"formula": "Cs2TiBr4F2", "space_group": "C2/m", "property": "spin–orbit splittings at the band edges", "method": {"name": "r²SCAN with spin–orbit coupling", "program": "dft", "known_error": "In our tests on 11 semiconductors with no atom heavier than tellurium, r²SCAN's split-off energies were typically 5% under the measured ones (in Carrier and Wei, arXiv:cond-mat/0403409), while its gaps are usually too narrow, and its spin splittings have had only one test against measurement (Sakano et al., arXiv:1205.3005)."}, "notes": ["The bands, and so the gap, were made self-consistent with spin–orbit coupling, with no atom moved.", "The crystal has an inversion, which with time reversal keeps every level twofold, so no band's spins are split.", "Coordinates of k are in the reciprocal axes of the conventional cell.", "The remaining notes are on the crystal's structure and ground state.", "The gap of a halide in r²SCAN+rVV10 is typically 25 to 35% too narrow, by our tests."], "values": {"r²SCAN_gap_without_the_coupling_eV": 1.92, "r²SCAN_gap_with_the_coupling_eV": 1.89, "valence_top_at": "near k = (0.15, 0, 0.27)", "conduction_bottom_at": "zone-boundary point k = (1, 0, −0.5)", "valence_spin_splitting_meV": 0, "valence_spin_splitting_coefficient_α_eV_Å": 0, "conduction_spin_splitting_meV": 0, "conduction_spin_splitting_coefficient_α_eV_Å": 0}, "structure": {"cell": {"a": 12.077, "b": 7.463, "c": 6, "beta": 103.34}, "sites": [["Cs", "4i", 0.327, 0, 0.6588], ["Ti", "2a", 0, 0, 0], ["Br", "8j", 0.0938, 0.2414, 0.8095], ["F", "4i", 0.1237, 0, 0.244]], "relaxed_in": "r²SCAN+rVV10", "starting_structure": "a calculated one from the Alexandria database"}, "ground_state": {"method": "r²SCAN+rVV10", "program": "dft", "energy_above_hull_meV_per_atom": 42, "magnetic_order": "none"}, "notes_on_the_results": {"notes": ["Without the coupling, neither edge is a threefold level that lies clear of the other bands, so no split-off energy is given."]}, "run_times": {"this_property": ["r²SCAN single point, 2 runs (9 atoms): 12 s (36 k-points) and 18 s (150 k-points) on 4 vCPUs (Intel Xeon).", "r²SCAN single point with band energies, 2 runs (9 atoms, 36 k-points): 19 s (bands at 22 k-points) and 27 s (bands at 84 k-points) on 4 vCPUs (Intel Xeon).", "r²SCAN+SOC single point with band energies (9 atoms, 36 k-points, with a search for the band edges over many further k-points): 7 s on 16 vCPUs (Intel Xeon).", "Together these used 6.9 vCPU-minutes."]}}